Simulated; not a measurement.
{"formula": "AgGa", "space_group": "Pnma", "property": "orbital make-up of the electronic states", "method": {"name": "r²SCAN, with Löwdin's projections of the states", "program": "our DFT code", "known_error": "In our tests on 61 crystals, our DFT code and VASP agreed within 0.05 eV on a centre and 1 point on a share nine times in ten, but another choice of orbitals often changes a share by 10 to 60% of itself, and typically moves a centre by 0.1 eV, or by 0.3 for an early metal's d and 0.7 for a metal's p."}, "notes": ["Our DFT code projects the states on free atoms' orbitals, made orthogonal by Löwdin's method, and our own script averages over energy, so counts and shares are approximate.", "A shell's centre is the mean energy of the middle 80% of its filled states, over all its element's atoms, and its marks are the means around their 10% and 90% points. Its count includes its share of the bonds, so a formally empty shell has one too.", "Energies are from the Fermi level, and states are counted down to −12 eV, or −17 for Ga 4s and Ga 4p. A shell may have gaps between its marks, so its centre is a mean and needn't be a level. Weight in a distant band can pull a mark far out, and the centre too.", "Densities of states are of both spins, and are converged to about 5%, except beside narrow peaks and in dips. Those at the Fermi level are averaged over about 0.1 eV, so beside a steep edge they take in its tail.", "The rest of the states lies in shells that aren't named, such as most elements' outer s, or in no orbital, as between the atoms. Most metals' empty p shells aren't projected on, so their neighbours' counts and shares take in part of that weight."], "structure": {"cell": {"a": 6.555, "b": 3.063, "c": 6.954}, "sites": [["Ag", "4c", 0.0113, 0.25, 0.1773], ["Ga", "4c", 0.1694, 0.25, 0.5445]], "relaxed_in": "r²SCAN", "starting_structure": "a calculated one from the Open Quantum Materials Database"}, "values": {"filled_shells": {"Ag 4d": {"electrons_per_atom": 9.7, "centre_eV": -5.4, "lower_mark_eV": -6.5, "upper_mark_eV": -4.2}, "Ga 4s": {"electrons_per_atom": 1.3, "centre_eV": -6.19, "lower_mark_eV": -9.7, "upper_mark_eV": -1.4}, "Ga 4p": {"electrons_per_atom": 2.2, "centre_eV": -3.72, "lower_mark_eV": -8.1, "upper_mark_eV": -0.7}}, "states_at_the_fermi_level_per_eV_per_atom": 0.23, "mean_states_per_eV_per_atom_in_ranges_from_the_fermi_level": {"−1.5 to 0 eV": 0.31, "−0.3 to 0 eV": 0.23, "0 to 0.3 eV": 0.23, "0 to 1.5 eV": 0.27}, "shares_at_the_fermi_level_percent": {"Ga 4p": 62, "Ga 4s": 17, "Ag 4d": 10, "the rest": 11}, "states_at_the_fermi_level_per_eV_per_atom_of_its_element": {"Ag 4d": 0.045, "Ga 4s": 0.077, "Ga 4p": 0.28}}, "ground_state": {"method": "r²SCAN", "program": "our DFT code", "energy_above_hull_meV_per_atom": 27, "magnetic_order": "none"}, "notes_on_the_results": {"notes": ["Within 1.5 eV of the Fermi level the density of states, per eV and atom and averaged over about 0.1 eV, is highest (0.39) at +1.40 eV. Within 1.5 eV of the Fermi level it is lowest (0.21) at +0.40 eV.", "The remaining notes are on the crystal's structure and ground state.", "The crystal's relaxation began in space group P2_1/m with 8 atoms in the primitive cell, and ended within 0.03 Å of the higher symmetry of space group Pnma."]}, "run_times": {"this_property": ["Our DFT code, r²SCAN single point with density of states (8 atoms, 360 k-points, 2,100-point k-mesh for the density of states): 35 s on 16 vCPUs (AMD EPYC)."]}}